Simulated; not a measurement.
{"formula": "WMoSe4", "space_group": "Cmm2", "property": "point defect", "of": {"defect": "Ni on W's site"}, "method": {"name": "r²SCAN+rVV10 supercell at one k-point, searched from several starting structures in PBEsol, corrected for its size, and set against HSE06's band edges", "program": "VASP 6.6.1, with our DFT code for the band edges and the permittivity, and pydefect 0.10.1 for the correction", "known_error": "Twenty-nine levels of Ti to Cu, nearly all in tetrahedral semiconductors, were 0.2 eV from measured ones on average, but both in gaps of over 3.5 eV were 0.8 too high; formation energies were 0.5 eV off for Schottky and Frenkel pairs, nearly all in halides, and a like calculation of neutral oxygen vacancies was 0.8 eV off."}, "notes": ["Charges from +4 to −4 were calculated, in a supercell of 48 atoms whose images lie 10.1 Å apart. There, at one mean-value k-point, away from Γ, VASP relaxed 45 defect structures with PBEsol, and then, with r²SCAN+rVV10, the best at each charge that the defect held. A relaxation stops, often at its first step in the second functional, once it is predicted to gain under 4 meV more in the first or 8 meV in the second, and that gain is counted. One that runs out of steps may have up to 50 meV left. The size correction (after Kumagai and Oba) uses a static permittivity of 6.2 to 15.4 by axis."], "caution": "Some of these results are doubtful; see the notes after them.", "values": {"host_band_gap_eV": 1.5, "stable_charges": [1, 0, -1, -3], "further_charges_may_be_stable": true, "transition_levels": [{"charges": "+1/0", "above_valence_band_eV": 0.41, "below_conduction_band_eV": 1.08}, {"charges": "0/-1", "above_valence_band_eV": 0.44, "below_conduction_band_eV": 1.06}, {"charges": "-1/-3", "above_valence_band_eV": 1.31, "below_conduction_band_eV": 0.19}], "formation_energy_with_fermi_level_at_valence_band_top_eV": {"+3": 2.91, "+1": 2.09, "0": 2.5, "-1": 2.94, "-2": 4.29, "-3": 5.56, "-4": 7.52}, "formation_energy_with_fermi_level_in_mid_gap_eV": 2.19, "growth_for_these_energies": {"favours_the_defect": "most", "chemical_potentials_from_elements_at_0_K_eV": {"Ni": -0.57, "W": -1.38}, "in_equilibrium_with": ["the phases into which the crystal would decompose, in its place", "solid MoSe₂ from the Materials Project", "solid NiSe₂ from the Materials Project"]}, "unpaired_electrons": {"+1": 1, "0": 0, "-1": 1, "-3": 1}, "capture_of_a_carrier": {"charge_before": 0, "captures": "electron", "zero_phonon_line_eV": 1.06, "relaxation_energy_eV": 0.19, "mean_phonon_energy_meV": 11, "huang_rhys_factor": 16.6, "classical_barrier_to_nonradiative_capture_eV": 0.99, "emission_peak_if_radiative_eV": 0.87, "emission_width_at_300_K_eV": 0.24}}, "structure": {"cell": {"a": 3.311, "b": 13.329, "c": 5.713}, "sites": [["W", "2a", 0, 0, 0], ["Mo", "2b", 0, 0.5, 0.4978], ["Se", "4e", 0, 0.1247, 0.3323], ["Se", "4e", 0, 0.3756, 0.8327]], "relaxed_in": "r²SCAN+rVV10", "starting_structure": "a calculated one from the Open Quantum Materials Database"}, "ground_state": {"method": "r²SCAN+rVV10", "program": "our DFT code", "energy_above_hull_meV_per_atom": 6, "magnetic_order": "none"}, "notes_on_the_results": {"notes": ["Aligned by the mean electrostatic potential, HSE06's valence-band top lies 0.20 eV below r²SCAN+rVV10's, and its conduction-band bottom 0.21 eV above r²SCAN+rVV10's, whose gap is 1.08 eV with the supercell's settings. These values leave out spin–orbit coupling, which narrows the ground state's gap by 0.04 eV. Unless it is said below, a deep level stays put while those edges move, so its depth changes by that edge's shift.", "The level (−1/−3) takes more than one electron at once, but there the charge −2 lies 0.04 eV higher, so near that a negative U isn't shown.", "At a charge of −3, with one unpaired electron and 55% of the atoms' spin on one Ni and two Mo, it has 5 Se at 2.30 to 2.63 Å and 1 W at 2.81 Å, where W had 6 Se at 2.53 Å (of which 1 Se is now 3.48 Å away), and lies 0.8 Å off the site. At a charge of −1, with one unpaired electron and 55% of the atoms' spin on two Mo, it has 5 Se at 2.32 to 2.50 Å, where W had 6 Se at 2.53 Å (of which 1 Se is now 3.45 Å away), and lies 0.7 Å off the site. At a charge of 0, it has 4 Se at 2.32 Å, 1 Mo at 2.77 Å and 1 W at 2.80 Å, where W had 6 Se at 2.53 Å (of which 2 Se are now 3.08 to 3.14 Å away), and lies 0.7 Å off the site. At a charge of +1, with one unpaired electron and 69% of the atoms' spin on two Mo, it has 5 Se at 2.30 to 2.50 Å, where W had 6 Se at 2.53 Å (of which 1 Se is now 3.43 Å away), and lies 0.6 Å off the site.", "At a charge of −4 it or the atoms near it can rearrange, but the best such structure that was found misses being stable by 0.47 eV where it comes nearest: it has 5 Se at 2.30 to 2.69 Å and 2 Mo at 2.78 Å, where W had 6 Se at 2.53 Å (of which 1 Se is now 3.54 Å away), and lies 0.8 Å off the site.", "These energies put the crystal 6 meV per atom above its competing phases of other formulas, which is within the functional's error, so it is taken as level with them, which narrows the chemical potentials' range or fixes them.", "At a charge of 0 the defect can capture an electron from the conduction-band bottom, which frees 1.06 eV. The atoms then move, by 6.8 amu^½ Å in mass-weighted distance, and give 0.19 eV to phonons, so the emission peaks at 0.87 eV. By the forces that set off that motion, the phonons' mean energy is 11 meV, and so the Huang–Rhys factor is 17. That makes the band 0.11 eV wide at half its height in the cold, and 0.24 eV at 300 K. The two states' parabolas cross 0.99 eV up, which is the classical barrier to capture without light. Any error in HSE06's gap passes into these energies. Stiff modes rule the phonons' mean energy, so the Huang–Rhys factor is a lower bound. This isn't the light of a transition within Ni's own d or f shells, which wasn't calculated. In our tests in GaN, this method's emission peaks were 0.15 to 0.9 eV too low.", "Where Ni has a partly filled d or f shell, its levels are less sure, since r²SCAN misplaces such a shell. That near the conduction-band bottom, and at so high a charge, (−1/−3) may not lie in the gap at all, given the error of the correction for the cell's size.", "These numbers aren't settled, and are only for information. With the Fermi level at the valence-band top, the formation energy came out at 2.33 eV at a charge of +2.", "With the Fermi level at the valence-band top, the formation energy is 4.06 eV at a charge of +4. By these runs that charge is never stable, and in a larger cell the defect may not keep it.", "The size correction reaches 2.4 eV, so the energy at a charge of −4 is less sure. The level (−1/−3) lies inside r²SCAN's own conduction band, and would leave the gap if it moved with that edge to HSE06's. The charge 0 is stable by only 0.01 eV, which is within this method's error, so it may not be stable at all. Only the nearest neighbours are listed, so longer bonds may be left out.", "The remaining notes are on the crystal's structure and ground state.", "Another structure of this formula, one from the Materials Project in space group P-6m2, lies 5 meV per atom below the crystal.", "At its size, the gap in r²SCAN+rVV10 is typically 20 to 40% too narrow, by our tests, and can be under half the real one."]}, "run_times": {"this_property": ["Our DFT code, r²SCAN single point, 2 runs (6 atoms): 8 s (80 k-points) and 12 s (360 k-points) on 4 vCPUs (AMD EPYC).", "Our DFT code, r²SCAN single point with band energies, 4 runs (6 atoms): from 9 s (80 k-points, bands at 10 k-points) to 15 s (80 k-points, bands at 100 k-points) on 4 vCPUs (AMD EPYC), summing to 47 s.", "Our DFT code, HSE06 single point with band energies (6 atoms, 144 k-points, bands at 4 k-points): 81 s on 16 vCPUs (AMD EPYC).", "Our DFT code, r²SCAN DFPT Γ-point phonons, permittivity and Born charges with their ground state (6 atoms, 144 k-points, further k-points of its own for the field's response): 37 s on 16 vCPUs (AMD EPYC).", "pydefect, finite-size charge corrections, 59 runs: 2 to 3 s each on 4 vCPUs, summing to 2.3 min.", "Its runs, timed or not, include those on the perfect crystal, and any on an element, but not those behind its hull of competing phases."]}}